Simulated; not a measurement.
{"formula": "CdZnGe2P4", "space_group": "I-4", "property": "point defect", "of": {"defect": "Cd on Zn's site"}, "method": {"name": "HSE06 supercell at one k-point, with the atoms held where r²SCAN left them after a search in PBEsol, and corrected for its size", "program": "VASP 6.6.1, with our DFT code for the band gap and the permittivities, and pydefect 0.10.1 for the correction", "known_error": "This sort of defect wasn't checked systematically, but donors' levels deeper than 0.1 eV were 0.3 eV from measured ones on average, and anion vacancies' 0.5 eV."}, "notes": ["Charges from +2 to −2 were calculated, in a supercell of 48 atoms whose images lie 10.4 Å apart. There, at one mean-value k-point, away from Γ, VASP relaxed 15 defect structures with PBEsol, and then, with r²SCAN, the best at each charge that the defect held. A relaxation stops, often at its first step in the second functional, once it is predicted to gain under 4 meV more in the first or 8 meV in the second, and that gain is counted. One that runs out of steps may have up to 50 meV left. The size correction (after Kumagai and Oba) uses a static permittivity of 12.8 to 12.9 by axis.", "VASP then ran HSE06 on one of the defect's structures and on the perfect cell, with the atoms held. Those are the states that were stable in r²SCAN or might become so, and the hybrid hasn't tested any other charge. The valence-band top is the perfect cell's highest level, moved by r²SCAN's step from its k-point to the true top, and the gap of 1.8 eV is HSE06's by our DFT code.", "An electron that might trap itself beside it wasn't sought. Only the nearest neighbours are listed, so longer bonds may be left out.", "The remaining notes are on the crystal's structure and ground state.", "The gap in r²SCAN is typically 20 to 30% too narrow, by our tests."], "values": {"host_band_gap_eV": 1.84, "stable_charges": [0], "transition_levels": []}, "structure": {"cell": {"a": 5.594, "c": 10.817}, "sites": [["Cd", "2a", 0, 0, 0], ["Zn", "2c", 0, 0.5, 0.25], ["Ge", "2b", 0, 0, 0.5], ["Ge", "2d", 0, 0.5, 0.75], ["P", "8g", 0.2311, 0.2379, 0.6302]], "relaxed_in": "r²SCAN", "starting_structure": "a calculated one from the Open Quantum Materials Database"}, "ground_state": {"method": "r²SCAN", "program": "our DFT code", "energy_above_hull_meV_per_atom": 12, "magnetic_order": "none"}, "notes_on_the_results": {"notes": ["The defect is neutral at every Fermi level, with no level found in the gap. No positive state was found to be stable in the gap. No negative state was found to be stable in the gap.", "Counting from the valence-band top, the study from r²SCAN's energies, in the same gap, has no level in the gap.", "At a charge of 0, it has 4 P at 2.53 Å, where Zn had 4 P at 2.39 Å."]}, "run_times": {"this_property": ["Our DFT code, r²SCAN single point (8 atoms, 4×4×4 k-mesh): 5 s on 4 vCPUs (Intel Xeon 6975P-C).", "Our DFT code, HSE06 single point with band energies (8 atoms, 5×5×5 k-mesh, bands at 2 k-points): 71 s on 16 vCPUs (AMD EPYC).", "Our DFT code, r²SCAN single point with band energies (8 atoms, 128 k-points, bands at 4 k-points): 6 s on 4 vCPUs (AMD EPYC).", "Our DFT code, r²SCAN DFPT Γ-point phonons, permittivity and Born charges with their ground state (8 atoms, 128 k-points, 9×9×9 k-mesh for the density and further k-points of its own for the field's response): 1.7 min on 16 vCPUs (AMD EPYC).", "pydefect, finite-size charge corrections, 12 runs: 2 to 3 s each on 4 vCPUs, summing to 30 s.", "Its runs, timed or not, include those on the perfect crystal, and the semilocal search for the defect's structures."]}}